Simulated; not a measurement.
{"formula": "Na2Cu2NpTe4", "space_group": "P-1", "property": "relaxed structure and formation energy", "method": {"name": "r²SCAN+rVV10", "program": "dft", "known_error": "On compounds of Pa to Cm in our tests, with or without rVV10, it missed over 50 measured formation enthalpies by 0.07 to 0.08 eV per atom and 147 volumes by 2.2% on average."}, "notes": ["A learned potential took the relaxation's first steps, and DFT finished it. No distortion of lower symmetry was looked for, except any that an order of spins or orbitals brings, so the crystal may be unstable against one.", "The values with spin–orbit coupling rest on a further run, with no atom moved and the spins started along c. All the others leave it out. With Pa to Cm we haven't tested the coupling's effect on the formation energy against measurement, and it can differ much between functionals and between programs.", "The hull is built from a list of measured and predicted phases of these elements, in the same method. Most of those were relaxed by a learned potential and then loosely by DFT, which in a few left the potential's cell as it was.", "In our tests the cohesive energies of 22 transition metals missed by 0.4 eV per atom on average, and a compound carries its elements' errors in proportion.", "In our tests the cohesive energies of Th to Cm missed by up to 1 eV per atom.", "A label such as Te1 counts that element's sites, in the structure's order.", "The formation energy is relative to bcc Na, fcc Cu, α-Np and trigonal Te.", "Our list of phases has no other structure of this formula, so none was compared.", "A partly filled 5f shell has several states in r²SCAN, and a calculation can end in one that is up to 0.1 eV per atom above the lowest, with another gap and another ranking of the magnetic orders. An order of the 5f electrons can distort a crystal far more here than it really does: in our tests it strained a cubic one by 3.5%.", "The moments on neptunium are the spins alone, without the orbital moment, which opposes the spin and is usually as large or larger. The real moments on neptunium, and their order, may be quite different, or they may vanish.", "Neptunium has no stable isotope, so this crystal is radioactive.", "Its gap is called direct or indirect in the zone of the magnetic cell, which is twice as large as the crystal's primitive cell and folds its bands.", "r²SCAN+rVV10 can choose the wrong magnetic order, or give one to a crystal that really has none."], "caution": "Some of these results are doubtful; see the notes after them.", "values": {"formation_energy_eV_per_atom": -0.795, "energy_above_hull_meV_per_atom": 21, "cohesive_energy_eV_per_atom": 3.62, "band_gap_eV": 0.46, "gap_is_direct": false, "least_direct_gap_eV": 0.51, "density_g_per_cm3": 6.27, "volume_Å3_per_atom": 27.07, "magnetic_order": "antiferromagnetic", "kind_of_order_is_decided_in_this_method": true, "net_moment_μB_per_formula_unit": 0.0, "formation_energy_with_spin_orbit_eV_per_atom": -0.784, "band_gap_with_spin_orbit_eV": 0.4, "dimensions_of_bonding": 3, "is_polar": false, "nearest_neighbours_Å": {"Cu–Cu": 2.58, "Cu–Te": 2.6, "Np–Te": 3.04, "Na–Te": 3.15}, "neighbours": {"Na": "6 Te at 3.15 to 3.52 Å [1 more Te at 4.02 Å]", "Cu": "1 Cu at 2.58 Å, 4 Te (1 at 2.60, 2 at 2.64 and 1 at 2.71 Å) and 2 Np at 3.55 and 3.56 Å [CuTe₄ tetrahedron, angles 101 to 122°; 1 more Cu at 3.41 Å]", "Np": "6 Te (4 at 3.04 and 2 at 3.06 Å) and 4 Cu (2 at 3.55 and 2 at 3.56 Å) [NpTe₆ octahedron]", "Te1": "3 Cu (2 at 2.64 and 1 at 2.71 Å), 1 Np at 3.04 Å and 3 Na (1 at 3.15, 1 at 3.21 and 1 at 3.52 Å)", "Te2": "1 Cu at 2.60 Å, 2 Np at 3.04 and 3.06 Å and 3 Na (1 at 3.24, 1 at 3.27 and 1 at 3.36 Å)"}, "shortest_distances_of_other_pairs_Å": {"Na–Cu": 3.6, "Na–Na": 3.95}, "lowest_mixture_of_other_formulas": [{"formula": "Na3Cu4Te4", "space_group": "Pbam", "share_of_atoms": 0.481, "formation_energy_eV_per_atom": -0.514, "structure_is_by_analogy": true}, {"formula": "NaNpTe2", "space_group": "R-3m", "share_of_atoms": 0.364, "formation_energy_eV_per_atom": -1.338, "structure_is_from": "Alexandria"}, {"formula": "NpTe3", "space_group": "Cmcm", "share_of_atoms": 0.081, "formation_energy_eV_per_atom": -0.961, "structure_is_from": "the Materials Project"}, {"formula": "Cu7Te4", "space_group": "P-3m1", "share_of_atoms": 0.074, "formation_energy_eV_per_atom": -0.071, "structure_is_from": "OQMD"}], "energy_above_that_mixture_meV_per_atom": 21}, "structure": {"cell": {"a": 4.288, "b": 7.871, "c": 8.105, "alpha": 112.48, "beta": 95, "gamma": 101.51}, "sites": [["Na", "2i", 0.1704, 0.2712, 0.5522], ["Cu", "2i", 0.3689, 0.6357, 0.0068], ["Np", "1a", 0, 0, 0], ["Te", "2i", 0.1896, 0.4299, 0.201], ["Te", "2i", 0.4623, 0.0207, 0.7401]], "relaxed_in": "r²SCAN+rVV10", "before_relaxation": {"source": "a calculated one from the Alexandria database", "space_group": "C2/m", "cell": {"a": 15.521, "b": 4.26, "c": 8.119, "beta": 112.43}, "sites": [["Na", "4i", 0.1304, 0, 0.5656], ["Cu", "4i", 0.3122, 0, 0.0015], ["Np", "2a", 0, 0, 0], ["Te", "4i", 0.211, 0, 0.2084], ["Te", "4i", 0.4827, 0, 0.2541]]}}, "notes_on_the_results": {"notes": ["The crystal's relaxation began in space group C2/m with 9 atoms in the primitive cell, and didn't keep that symmetry.", "Through its 6 Te, Na shares a face with 1 Np, edges with 6 Na and 2 Cu, and corners with 8 Cu and 6 Np. Through its 4 Te, Cu shares edges with 2 Na, 2 Cu and 2 Np, and corners with 8 Na, 2 Cu (Cu–Te–Cu 109°) and 1 Np. Through its 6 Te, Np shares faces with 2 Na, edges with 4 Cu and 2 Np, and corners with 12 Na and 2 Cu.", "Spin–orbit coupling changes the gap by at most a third, and on average narrows the direct gaps by under a third of the least one, so the bands are taken not to be inverted by it. Its band edges weren't searched for again with spin–orbit coupling, so its gap with that may be too wide.", "In r²SCAN+rVV10, a gap as narrow as this crystal's is often half the real one, or less."]}, "run_times": {"relaxation_and_ground_state": ["The learned potential PET-OMat, first guess at the structure, which DFT may not use (9 atoms): 9 s on 4 vCPUs (AMD EPYC).", "r²SCAN+rVV10 single point (9 atoms, 48 k-points, spin-polarised): 88 s on 4 vCPUs (AMD EPYC).", "r²SCAN+rVV10 single point, 22 runs (spin-polarised): from 27 s (18 atoms, 100 k-points, light settings) to 7.2 min (18 atoms, 240 k-points) on 16 vCPUs, summing to 46 min.", "r²SCAN+rVV10 single point, 2 runs (18 atoms, 225 k-points, spin-polarised): 7.8 to 12 min each on 32 vCPUs (Intel Xeon).", "r²SCAN+rVV10 relaxation, 3 runs (spin-polarised): from 94 s (18 atoms, 48 k-points, 2 steps) to 9.2 min (18 atoms, 108 k-points, 4 steps) on 16 vCPUs, summing to 15 min.", "r²SCAN+rVV10 relaxation, 3 runs (spin-polarised): from 8.2 min (9 atoms, 480 k-points, 5 steps) to 1.7 h (18 atoms, 80 k-points, 24 steps) on 32 vCPUs, summing to 2.1 h.", "r²SCAN+rVV10 relaxation, with its SCF unconverged, 2 runs (spin-polarised): 3.4 min (18 atoms, 80 k-points) and 5.6 min (9 atoms, 480 k-points) on 16 vCPUs.", "r²SCAN+rVV10 single point with band energies, 4 runs (18 atoms, spin-polarised): from 2.0 min (36 k-points, bands at 15 k-points) to 9.0 min (240 k-points, bands at 15 k-points) on 16 vCPUs, summing to 18 min.", "r²SCAN+rVV10+SOC single point with band energies (18 atoms, 36 k-points, bands at 15 k-points): 8.4 min on 16 vCPUs (AMD EPYC).", "Together these used 104 vCPU-hours."]}}